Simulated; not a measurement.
{"formula": "GaCrV2O6", "space_group": "R3", "property": "magnetic ground state among collinear orders", "method": {"name": "r²SCAN+U (U = 1 eV on Cr and 1 eV on V)", "program": "dft", "known_error": "On oxides and halides with a U in our tests, it told rightly whether a magnet has a net moment or is an antiferromagnet in 158 of 184, missed measured ordered moments by 0.3 μB on average, and gave an order to 10 of 11 that really have none. Its competing phases and elements may have used one too. Put on one zero, their energies agreed within 0.13 meV per atom in nine of ten, but about one magnetic run in fifty ended in another state."}, "notes": ["The moments are spins alone, and a site's is that within a sphere whose radius is about 0.4 of its atom's shortest bond.", "A label such as V1 counts that element's sites, in the structure's order.", "In our tests on oxides, the gap in r²SCAN with a U missed measured ones by 0.5 eV on average, and was about as often too wide as too narrow."], "caution": "Some of these results are doubtful; see the notes after them.", "values": {"magnetic_order": "ferrimagnetic", "kind_of_order_is_decided_in_this_method": true, "net_moment_μB_per_formula_unit": 1.0, "magnetisation_T": 0.12, "site_moments_μB": {"Cr": -2.36, "V1": 1.51, "V2": 1.54}, "list_of_orders": [{"order": "the ground state's order (spins opposed in all of the Cr–V1 pairs at 2.76 Å, all of the Cr–V2 pairs at 2.94 Å, all of the Cr–V1 pairs at 3.41 Å, none of the V1–V2 pairs at 3.66 Å and none at 3.72 Å)", "energy_meV_per_magnetic_atom": -15.0}, {"order": "spins opposed in all of the Cr–V1 pairs at 2.76 Å, all of the Cr–V2 pairs at 2.94 Å, none of the Cr–V1 pairs at 3.41 Å, all of the V1–V2 pairs at 3.66 Å and none at 3.72 Å", "energy_meV_per_magnetic_atom": -13.0}, {"order": "spins opposed in none of the Cr–V1 pairs at 2.76 Å, all of the Cr–V2 pairs at 2.94 Å, all of the Cr–V1 pairs at 3.41 Å, none of the V1–V2 pairs at 3.66 Å and all at 3.72 Å", "energy_meV_per_magnetic_atom": -10.5}, {"order": "parallel spins", "energy_meV_per_magnetic_atom": 0}]}, "structure": {"cell": {"a": 5.023, "c": 13.663}, "sites": [["Ga", "3a", 0, 0, 0], ["Cr", "3a", 0, 0, 0.4925], ["V", "3a", 0, 0, 0.2905], ["V", "3a", 0, 0, 0.7952], ["O", "9b", 0.0315, 0.3586, 0.061], ["O", "9b", 0.032, 0.6729, 0.5616]], "relaxed_in": "r²SCAN+U (U = 1 eV on Cr and 1 eV on V)", "starting_structure": "a calculated one from the Alexandria database"}, "ground_state": {"method": "r²SCAN+U", "program": "dft", "energy_above_hull_meV_per_atom": 32}, "notes_on_the_results": {"notes": ["By their coarse meshes of k-points, the list's energies can be several meV off.", "Spins are opposed in all of the Cr–V1 pairs at 2.76 Å and in all of the Cr–V2 pairs at 2.93 Å.", "This is the lowest state found from 17 collinear starts. The list's distances and energies, per Cr or V atom, are from rougher runs with fewer k-points, on the structure relaxed from parallel spins. With the two compared states relaxed and with the full k-points, this state lies 16.9 meV per Cr or V atom below parallel spins. In rougher runs, whose k-points may differ, another magnetic order lies only 2.0 meV per Cr or V atom above the one that is given, and has a gap in r²SCAN+U that is about 0.4 eV wider. The list leaves out further states, from −9.2 up.", "The electrons with a U may settle in several states, and this is the lowest that a search found in this cell."]}}